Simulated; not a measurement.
{"formula": "Sc5Ga4Al", "space_group": "P4/mmm", "property": "plasma frequency and Fermi velocity", "method": {"name": "r²SCAN", "program": "The DFT code and BoltzTraP2 26.3.1", "known_error": "In our tests on 28 metals, its plasma frequencies missed the measured ones by 13% in the median and were mostly too high, most of all in the magnets Fe and FeSn, at 1.7 and 2.6 times the measured."}, "notes": ["BoltzTraP2 interpolated the bands from 1834 irreducible k-points. The sums over the Fermi surface are at 300 K, without spin–orbit coupling. The plasma frequency is Drude's, unscreened. All electrons are taken to have one mean free path λ, which isn't calculated. Correlations that make electrons heavier are left out."], "values": {"plasma_frequency_eV": 3.45, "rms_fermi_velocity_1e5_m_per_s": 4.62, "resistivity_times_mean_free_path_1e-16_ohm_m2": 21.7, "lowest_plasma_frequency_eV": 2.95, "highest_plasma_frequency_eV": 3.67, "resistivity_times_mean_free_path_along_best_axis_1e-16_ohm_m2": 19.7, "resistivity_times_mean_free_path_along_worst_axis_1e-16_ohm_m2": 27.2}, "structure": {"cell": {"a": 3.343, "c": 16.747}, "sites": [["Sc", "1a", 0, 0, 0], ["Sc", "2g", 0, 0, 0.1994], ["Sc", "2g", 0, 0, 0.3974], ["Ga", "2h", 0.5, 0.5, 0.0997], ["Ga", "2h", 0.5, 0.5, 0.2992], ["Al", "1d", 0.5, 0.5, 0.5]], "relaxed_in": "r²SCAN", "starting_structure": "a calculated one from the Alexandria database"}, "ground_state": {"method": "r²SCAN", "program": "dft", "energy_above_hull_meV_per_atom": 55, "magnetic_order": "none"}, "notes_on_the_results": {"notes": ["The plasma frequency is 3.67 eV in the ab plane and 2.95 along c, with a root mean square of 3.45. On their own k-mesh, these sums have 0.40 states per eV and atom at the Fermi level.", "The resistivity times λ is 19.7 × 10⁻¹⁶ Ω m² in the ab plane and 27.2 along c, with a harmonic mean of 21.7."]}, "run_times": {"this_property": ["r²SCAN single point with band energies (10 atoms, 288 k-points, bands at 56 k-points): 17 s on 4 vCPUs (AMD EPYC).", "r²SCAN single point with band energies, 8 runs (10 atoms, 288 k-points): from 10 s (bands at 128 k-points) to 41 s (bands at 1,834 k-points) on 16 vCPUs (AMD EPYC), summing to 2.6 min.", "BoltzTraP2, band interpolation and Boltzmann transport, 5 runs (10 atoms): from 7 s (9 bands, 56 irreducible k-points) to 38 s (10 bands, 1,834 irreducible k-points) on 4 vCPUs (AMD EPYC), summing to 76 s.", "Together these used 48 vCPU-minutes."]}}